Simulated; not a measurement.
{"formula": "Ru2VSi", "space_group": "Fm-3m", "property": "relaxed structure and ground state", "method": {"name": "r²SCANh", "program": "dft", "in_general": "The crystal is relaxed with density functional theory in a plane-wave PAW code, using r²SCANh, a hybrid of r²SCAN with a tenth of exact exchange, with spin. DFT starts from a learned potential's guess (PET-MAD or PET-OMat) where that lies near the starting structure, and from the starting structure too where the guess goes far. A few collinear magnetic orders are tried wherever a moment survives, and the relaxation keeps the starting symmetry unless such an order lowers it. All this is at 0 K, for perfectly ordered crystals, without zero-point energy, spin–orbit coupling, a Hubbard U or long-range dispersion forces. Here r²SCAN relaxes each crystal first and searches its magnetic orders. r²SCANh then relaxes it again on a coarser k-mesh, and its energy is corrected to the usual mesh by the change that r²SCAN shows between the two. That leaves an error of about 2 meV per atom in an insulator, and up to 20 in a metal. Where both functionals give a crystal no moments and a gap of over 0.15 eV, and r²SCAN shows that the coarser mesh displaces its structure, that is corrected in the same way.", "caveats": ["In a magnetic alloy or element, r²SCANh has several states of the d orbitals, and one of lower symmetry may lie below this one. In our tests in HSE06 one did in four of eight such metals, by 0.04 to 0.21 eV per atom. Opposed spins can themselves lower the symmetry and reach such a state, so the difference between the two orders may be off by as much."]}, "notes": ["In a magnetic alloy or element, r²SCANh has several states of the d orbitals, and one of lower symmetry may lie below this one. In our tests in HSE06 one did in four of eight such metals, by 0.04 to 0.21 eV per atom. Opposed spins can themselves lower the symmetry and reach such a state, so the difference between the two orders may be off by as much.", "r²SCANh began from r²SCAN's result, and ran on a coarser k-mesh. Its energy is corrected to the usual mesh by the change that r²SCAN shows between the two, which in a metal leaves it uncertain by 5 to 20 meV per atom."], "values": {"volume_Å3_per_atom": 12.77, "density_g_per_cm3": 9.14, "band_gap_eV": 0.0, "magnetic_order": "antiferromagnetic", "net_spin_moment_μB_per_formula_unit": 0.0, "largest_atomic_spin_moment_μB": 1.01}, "structure": {"cell": {"a": 5.89}, "sites": [["Ru", "8c", 0.25, 0.25, 0.25], ["V", "4a", 0, 0, 0], ["Si", "4b", 0.5, 0.5, 0.5]], "relaxed_in": "r²SCANh", "starting_structure": "a calculated one from the Materials Project", "before_relaxation": {"space_group": "Fm-3m", "cell": {"a": 5.907}, "sites": [["Ru", "8c", 0.25, 0.25, 0.25], ["V", "4a", 0, 0, 0], ["Si", "4b", 0.5, 0.5, 0.5]]}}, "notes_on_the_results": {"notes": ["Relaxed Ru₂VSi: space group Fm-3m, 4 atoms in the primitive cell, 12.77 Å³ per atom, 9.14 g/cm³", "Neighbours: Ru has 4 V at 2.55 Å, 4 Si at 2.55 Å and 6 Ru at 2.94 Å. V has 8 Ru at 2.55 Å and 6 Si at 2.94 Å. Si has 8 Ru at 2.55 Å and 6 V at 2.94 Å.", "Formation energy: −0.805 eV per atom, from hcp Ru (space group P6_3/mmc), bcc V (space group Im-3m) and Si (space group Fd-3m).", "Magnetism: antiferromagnetic, with no net moment. Spins are opposed in 2/3 of the V–V pairs at 4.16 Å and in none at 5.89 Å. The spins form alternating (100) layers, 2.9 Å apart. The moments within atomic spheres, whose radii are about 0.4 of each atom's shortest bond and so grow with it, are V ±1.01 μB. r²SCAN searched the magnetic orders from five collinear starts, and its best with opposed spins was then relaxed in r²SCANh, as were parallel spins. In r²SCANh it lies 173 meV per V below them, give or take 80 on these k-meshes. In r²SCAN itself, the best order with opposed spins lies 3.0 meV per V below parallel spins.", "r²SCAN had relaxed the crystal to 12.81 Å³ per atom.", "Band gap (r²SCANh): none, so it is a metal."]}, "run_times": {"this_calculation": ["The learned potential PET-OMat, first guess at the structure, which DFT may not use (4 atoms): 7 s on 4 vCPUs (Intel Xeon).", "r²SCAN single point, 12 runs: from 3 s (4 atoms, 6×6×6 k-mesh, spin-polarised) to 56 s (8 atoms, 864 k-points, spin-polarised) on 4 vCPUs, summing to 3.4 min.", "r²SCAN single point (8 atoms, 2,048 k-points, spin-polarised): 16 s on 16 vCPUs (AMD EPYC).", "r²SCAN relaxation, 2 runs (4 atoms, spin-polarised, 4 steps): 5 s (9×9×9 k-mesh) and 17 s (16×16×16 k-mesh) on 4 vCPUs (Intel Xeon 6975P-C).", "r²SCAN relaxation (8 atoms, 2,048 k-points, spin-polarised, 4 steps): 22 s on 16 vCPUs (AMD EPYC).", "r²SCANh single point, 4 runs (spin-polarised): from 22 s (4 atoms, 432 k-points) to 2.2 min (8 atoms, 216 k-points) on 16 vCPUs, summing to 4.6 min.", "r²SCANh single point, with its SCF unconverged (4 atoms, 432 k-points, spin-polarised): 9 s on 16 vCPUs (AMD EPYC).", "r²SCANh relaxation, 2 runs (spin-polarised, 4 steps): 1.8 min (4 atoms, 432 k-points) and 3.3 min (8 atoms, 216 k-points) on 16 vCPUs.", "Together these used 3.1 vCPU-hours."]}}